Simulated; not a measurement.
{"formula": "Ba2TiSi2O8", "space_group": "P4bm", "property": "lattice thermal conductivity", "of": {"temperature_K": 300}, "method": {"name": "harmonic phonons by finite displacements in r²SCAN", "program": "Our DFT code for the forces and phonopy 4.13 for the interpolation, with our own scripts for the force constants and sums", "known_error": "In our tests of r²SCAN, 11 of 136 crystals with a measured structure had an imaginary mode, and in 7 crystals whose lowest mode was at 20i to 73i cm⁻¹, VASP's lay within 9 cm⁻¹ of it."}, "notes": ["Wavevectors q are in the reciprocal axes of the conventional cell.", "The remaining notes are on the crystal's structure and ground state.", "In a wide-gap oxide of Ti, V, Nb, Ta, Mo or W, the gap in r²SCAN is typically 0 to 15% below the measured edge of absorption, by our tests."], "values": {"conductivity_W_per_m_K": null}, "structure": {"cell": {"a": 8.552, "c": 5.214}, "sites": [["Ba", "4c", 0.1731, 0.6731, 0], ["Ti", "2a", 0, 0, 0.4596], ["Si", "4c", 0.3719, 0.8719, 0.4831], ["O", "2a", 0, 0, 0.7833], ["O", "2b", 0.5, 0, 0.3673], ["O", "4c", 0.3736, 0.8736, 0.7884], ["O", "8d", 0.0772, 0.2073, 0.3518]], "relaxed_in": "r²SCAN", "starting_structure": "a measured one from the Crystallography Open Database"}, "ground_state": {"method": "r²SCAN", "program": "our DFT code", "energy_above_hull_meV_per_atom": 0, "magnetic_order": "none"}, "notes_on_the_results": {"notes": ["No conductivity was calculated, since the Boltzmann equation needs every phonon to be real.", "There are imaginary modes at 1 of the 7 wavevectors that were calculated. The lowest calculated mode is 33i cm⁻¹ at q = (1/4, 1/4, 1/2). It has 62% of its kinetic energy on O and 25% on Ba, and moves the atoms mostly perpendicular to c. O moves furthest. So the crystal would distort at 0 K, unless zero-point motion prevents it. Heat can make such a structure stable, which harmonic phonons can't show."]}, "run_times": {"this_property": ["Our DFT code, r²SCAN single point, 2 runs (26 atoms): 21 s (24 k-points) and 23 s (32 k-points) on 4 vCPUs (AMD EPYC).", "Our DFT code, r²SCAN single point, 122 runs: from 7 s (26 atoms, 32 k-points) to 51 s (104 atoms, 6 k-points) on 16 vCPUs (AMD EPYC), summing to 43 min.", "Our DFT code, r²SCAN DFPT permittivity and Born charges with their ground state (26 atoms, 24 k-points, further k-points of its own for the field's response): 20 s on 16 vCPUs (AMD EPYC).", "phonopy, phonon spectrum and thermal properties from given force constants (26 atoms): 4 s on 4 vCPUs (AMD EPYC).", "phonopy, phonon density of states from given force constants (26 atoms): 2 s on 4 vCPUs (AMD EPYC).", "Together these used 12 vCPU-hours."]}}